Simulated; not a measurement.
{"material": "amorphous Si₇₉Al₂₁ oxynitride with 13% N", "family": "silicate glasses and oxynitrides", "design": {"base": "Si", "second": "Al", "second_percent": 21, "third": null, "third_percent": 0, "fourth": null, "fourth_percent": 0, "nitrogen": 13}, "nominal_atomic_percent": {"Al": 7.56, "N": 8.32, "O": 55.7, "Si": 28.42}, "method": "One cell of this glass, which learned potentials quenched from the melt and DFT then relaxed. One cell's values scatter about the glass's. Springs kept the hot anions from pairing. So fast a quench leaves more disorder than a real glass has, and the composition may really crystallise or unmix. VASP then calculated the cells in r²SCAN+rVV10 at one k-point, without spin. A cell counts as relaxed if no force is over 0.15 eV/Å. A learned potential proposes how the ions follow a strain or a field, and directions in which it slides are pinned. That can leave one cell's modulus a fifth too high. The moduli are Voigt's averages, an upper bound. Neighbours are counted within 1.32 times the cation's usual distance to its three nearest anions, and their means are over the cations. The mean bond length averages each kind of bond's median. The formation energy is from the elements' crystals and molecules, whose runs had their own cutoff and k-meshes, with no correction. The electrons' responses are plain r²SCAN's. The spectrum is of independent electrons on a finer mesh, with the empty bands raised by HSE06's shift. Tauc's line is fitted where α is 30,000 to 200,000 per cm, and no gap is given where it ends well below the cells' lowest transitions. The index is at 633 nm, from ε∞ in a finite field, with that spectrum's dispersion.", "check_against_measurements": {"summary": "Against measurements on dense films and bulk glasses of oxides and oxynitrides, this method's mean error, and its root-mean-square error in a change, were: density 1% low and 5% (45 cases); Young's modulus 18% low and 21% (29 cases); index 1% high and 3% (34 cases); dielectric constant κ 3% low and 37% (76 cases); Tauc gap 13% low and 23% (31 cases, and 1 with no value). Over amorphous materials of all sorts, they were 1% high and 2% for 50 bond lengths, and 1% high and 13% for 53 coordination numbers. No formation energy or thermal conductivity was compared.", "properties": {"density": {"bar": "met", "least_change_taken_as_resolved": "12%"}, "Young's modulus": {"bar": "missed, with an error in a change of 21% (23% among films), against a bar of 11% and 64% for predicting no change", "least_change_taken_as_resolved": "26%"}, "refractive index": {"bar": "missed, with an error in a change of 4.1% among films, against a bar of 3.5% and 19% for predicting no change", "least_change_taken_as_resolved": "7%"}, "dielectric constant κ": {"bar": "missed, with an error in a change of 37% (45% among films), against a bar of 15% and 90% for predicting no change", "least_change_taken_as_resolved": "45%"}, "Tauc gap": {"bar": "missed, with an error in a change of 23%, against a bar of 9% and 39% for predicting no change", "least_change_taken_as_resolved": "26%"}, "mean bond length": {"bar": "missed, with an error in a change of 2.7% among films, against a bar of 2% and 22% for predicting no change", "least_change_taken_as_resolved": "4%"}, "mean coordination number": {"bar": "missed, with an error in a change of 13% (15% among films), against a bar of 10% and 69% for predicting no change", "least_change_taken_as_resolved": "17%"}}}, "atoms_in_the_cell": {"Al": 7, "N": 9, "O": 55, "Si": 29}, "density_g_per_cm3": 2.593, "youngs_modulus_gpa": 102.581, "mean_coordination": 4.0, "mean_bond_length_angstrom": 1.662, "formation_energy_ev_per_atom": -2.694, "static_dielectric_constant": 5.321, "refractive_index": 1.598, "tauc_gap_ev": 6.319, "bulk_modulus_gpa": 81.186, "shear_modulus_gpa": 39.778, "electronic_dielectric_constant": 2.518, "hse06_gap_between_levels_at_gamma_ev": 5.059, "failures": [], "structure_from_the_learned_potential": {"cubic_cell_side_angstrom": 10.887, "positions_angstrom": {"Al": [[0.547, 9.432, 9.446], [2.04, 5.503, 6.436], [4.482, 3.437, 2.764], [4.245, 1.674, 5.857], [5.199, 10.012, 10.833], [9.235, 10.044, 7.263], [2.64, 2.821, 7.946]], "N": [[9.373, 3.439, 7.131], [7.239, 6.476, 2.674], [5.387, 4.77, 8.767], [3.401, 4.74, 10.667], [10.185, 7.219, 5.806], [2.582, 2.288, 9.723], [0.467, 4.767, 5.775], [4.41, 2.45, 7.47], [5.283, 2.526, 10.212]], "O": [[7.169, 3.841, 3.742], [6.059, 0.488, 1.013], [1.848, 1.713, 3.113], [10.603, 9.834, 0.001], [2.747, 4.678, 7.921], [4.975, 2.669, 4.399], [7.089, 2.579, 8.278], [7.961, 8.305, 1.29], [1.521, 7.045, 7.329], [1.328, 0.037, 9.037], [8.54, 5.446, 5.001], [1.812, 8.304, 9.599], [3.14, 9.092, 7.32], [4.163, 0.391, 2.697], [2.287, 9.242, 2.575], [7.044, 6.066, 10.779], [9.741, 3.781, 9.85], [3.299, 6.056, 5.424], [8.893, 0.805, 7.56], [4.175, 7.485, 3.33], [10.56, 8.783, 8.034], [3.492, 4.804, 2.506], [8.089, 8.95, 7.842], [3.885, 10.75, 10.012], [5.836, 5.888, 4.791], [7.919, 2.33, 0.28], [5.628, 9.704, 7.64], [1.093, 5.059, 1.278], [4.481, 8.993, 1.138], [3.734, 6.89, 8.795], [0.995, 2.715, 7.503], [1.369, 10.635, 4.646], [1.92, 0.465, 0.757], [0.018, 2.103, 5.124], [9.747, 3.738, 1.626], [9.752, 9.921, 5.643], [10.407, 1.579, 0.386], [9.51, 6.185, 0.962], [6.548, 9.441, 9.997], [7.936, 5.198, 8.5], [8.34, 8.426, 4.093], [6.285, 9.462, 2.979], [7.314, 2.114, 5.759], [6.307, 7.266, 8.542], [4.459, 10.846, 5.641], [10.32, 5.926, 8.277], [2.571, 1.992, 5.559], [0.054, 10.741, 2.425], [4.918, 8.191, 5.645], [5.868, 3.047, 1.815], [3.472, 2.471, 1.389], [0.038, 8.504, 3.705], [6.742, 1.072, 3.468], [2.771, 7.015, 1.209], [10.502, 5.677, 3.368]], "Si": [[0.012, 3.211, 6.365], [0.965, 9.742, 3.352], [4.522, 6.877, 4.796], [6.353, 2.168, 0.574], [5.799, 0.065, 2.63], [0.142, 0.196, 0.867], [2.622, 7.929, 8.296], [2.847, 1.094, 2.037], [9.759, 8.563, 4.841], [4.524, 9.501, 6.508], [6.67, 8.846, 8.523], [10.469, 5.186, 1.829], [8.192, 2.182, 7.164], [3.462, 8.194, 2.066], [6.66, 5.851, 9.181], [2.684, 5.414, 1.224], [1.4, 1.374, 4.677], [10.718, 7.243, 7.407], [7.219, 5.446, 4.053], [9.447, 2.882, 0.279], [7.957, 6.658, 1.09], [9.39, 4.563, 8.451], [2.511, 0.634, 9.897], [5.562, 3.018, 8.549], [10.158, 5.697, 4.964], [3.803, 5.314, 9.067], [6.655, 2.445, 4.339], [7.384, 8.248, 2.823], [3.706, 3.035, 10.692]]}}, "structure_relaxed_by_dft": {"cubic_cell_side_angstrom": 10.877, "positions_angstrom": {"Al": [[0.53, 9.422, 9.447], [2.036, 5.495, 6.43], [4.484, 3.437, 2.763], [4.249, 1.674, 5.849], [5.199, 10.015, 10.815], [9.233, 10.03, 7.253], [2.644, 2.81, 7.922]], "N": [[9.362, 3.439, 7.123], [7.239, 6.47, 2.677], [5.38, 4.767, 8.748], [3.397, 4.742, 10.652], [10.172, 7.212, 5.807], [2.577, 2.289, 9.708], [0.468, 4.76, 5.771], [4.412, 2.441, 7.463], [5.278, 2.527, 10.2]], "O": [[7.174, 3.83, 3.746], [6.043, 0.491, 1.013], [1.855, 1.715, 3.121], [10.586, 9.822, 0.017], [2.747, 4.669, 7.904], [4.971, 2.661, 4.392], [7.094, 2.587, 8.277], [7.952, 8.297, 1.278], [1.516, 7.036, 7.322], [1.313, 0.034, 9.029], [8.526, 5.445, 5.008], [1.802, 8.299, 9.585], [3.122, 9.094, 7.293], [4.159, 0.388, 2.703], [2.294, 9.237, 2.565], [7.023, 6.045, 10.776], [9.714, 3.779, 9.849], [3.282, 6.061, 5.414], [8.891, 0.799, 7.563], [4.182, 7.479, 3.319], [10.534, 8.769, 8.037], [3.486, 4.796, 2.504], [8.067, 8.936, 7.792], [3.873, 10.737, 10.001], [5.818, 5.868, 4.784], [7.913, 2.308, 0.288], [5.605, 9.701, 7.639], [1.088, 5.053, 1.27], [4.49, 8.991, 1.13], [3.728, 6.892, 8.768], [0.993, 2.707, 7.505], [1.388, 10.619, 4.653], [1.912, 0.472, 0.757], [0.015, 2.094, 5.121], [9.729, 3.73, 1.637], [9.769, 9.92, 5.639], [10.406, 1.58, 0.386], [9.498, 6.176, 0.948], [6.56, 9.465, 9.979], [7.93, 5.215, 8.486], [8.34, 8.425, 4.085], [6.282, 9.448, 2.979], [7.311, 2.094, 5.759], [6.292, 7.272, 8.558], [4.463, 10.838, 5.618], [10.322, 5.916, 8.286], [2.572, 1.991, 5.573], [0.061, 10.738, 2.439], [4.919, 8.179, 5.643], [5.869, 3.043, 1.82], [3.475, 2.464, 1.385], [0.051, 8.486, 3.705], [6.743, 1.066, 3.462], [2.768, 7.014, 1.198], [10.476, 5.677, 3.362]], "Si": [[0.013, 3.207, 6.362], [0.976, 9.728, 3.356], [4.514, 6.868, 4.787], [6.343, 2.164, 0.572], [5.79, 0.059, 2.63], [0.142, 0.197, 0.878], [2.612, 7.932, 8.278], [2.845, 1.092, 2.038], [9.757, 8.557, 4.838], [4.516, 9.493, 6.492], [6.662, 8.848, 8.511], [10.454, 5.182, 1.824], [8.191, 2.178, 7.163], [3.468, 8.188, 2.055], [6.646, 5.846, 9.175], [2.679, 5.409, 1.22], [1.403, 1.371, 4.683], [10.704, 7.231, 7.403], [7.211, 5.438, 4.052], [9.434, 2.874, 0.288], [7.944, 6.646, 1.088], [9.376, 4.559, 8.446], [2.501, 0.638, 9.882], [5.563, 3.016, 8.54], [10.146, 5.69, 4.962], [3.797, 5.316, 9.049], [6.659, 2.435, 4.337], [7.382, 8.238, 2.817], [3.7, 3.036, 10.678]]}}, "run_times": ["melt and quench on the learned potential PET-MAD-S 1.6 (with VASP's single points, to correct its pressure), 6 runs (100 to 103 atoms): 3,552 to 3,865 s each on 4 vCPUs (Intel Xeon).", "r²SCAN+rVV10 relaxation in VASP, 6 runs (100 to 103 atoms): 175 to 692 s each on 16 vCPUs (AMD EPYC, Intel Xeon).", "r²SCAN response to a field in VASP, 4 runs (100 atoms): 457 to 1,294 s each on 16 vCPUs (AMD EPYC, Intel Xeon).", "r²SCAN+rVV10 force constants in VASP, 4 runs (100 atoms): 370 to 592 s each on 16 vCPUs (AMD EPYC, Intel Xeon).", "r²SCAN+rVV10 elastic constants in VASP, 6 runs (100 to 103 atoms): 572 to 1,142 s each on 16 vCPUs (AMD EPYC, Intel Xeon).", "HSE06 levels in VASP, 4 runs (100 atoms): 96 to 172 s each on 16 vCPUs (AMD EPYC, Intel Xeon).", "r²SCAN optical spectrum in VASP, 4 runs (100 atoms): 391 to 575 s each on 16 vCPUs (AMD EPYC, Intel Xeon)."]}